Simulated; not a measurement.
{"formula": "NaCrSi2O6", "space_group": "C2/c", "property": "the elastic constants, and the bulk, shear and Young's moduli", "method": {"name": "small strains, starting from the crystal as relaxed in PBE+U (U = 2.8 eV on Cr)", "program": "our DFT code", "run_in": "PBE+U", "as_run": ["Our DFT code strained the relaxed crystal, in PBE+U."], "in_general": "The cell is strained slightly along each independent direction, its atoms are relaxed, and the elastic constants are read from the stresses, in the ground state's own method and magnetic order. The moduli are Hill's means for a dense polycrystal at 0 K. They say how a perfect crystal gives at first, and nothing of when it yields or breaks. Our DFT code, VASP or ABINIT gives the forces and stresses, and our own scripts fit the constants to them. Outside our DFT code they also relax the atoms, and they correct VASP's stress for its cutoff."}, "notes": ["Our DFT code strained the relaxed crystal, in PBE+U."], "values": {"bulk_modulus_in_GPa": 118, "shear_modulus_in_GPa": 71, "Young's_modulus_in_GPa": 178}, "structure": {"cell": {"a": 9.718, "b": 8.818, "c": 5.342, "beta": 107.77}, "sites": [["Na", "4e", 0, 0.2011, 0.25], ["Cr", "4e", 0, 0.5934, 0.25], ["Si", "8f", 0.2079, 0.0913, 0.767], ["O", "8f", 0.1136, 0.4203, 0.1369], ["O", "8f", 0.1393, 0.2576, 0.6966], ["O", "8f", 0.1478, 0.0086, 0.9908]], "relaxed_in": "PBE+U (U = 2.8 eV on Cr)", "starting_structure": "a measured one from the Crystallography Open Database"}, "notes_on_the_results": {"notes": ["Elastic constants in GPa (atoms relaxed under strains of about 1%, x along a and y in the plane of a and b): C₁₁ = 202, C₁₂ = 83.2, C₁₃ = 53.2, C₂₂ = 202, C₂₃ = 64.7, C₃₃ = 271, C₄₄ = 67.0, C₅₅ = 52.4, C₆₆ = 90.2, C₁₅ = 14.2, C₂₅ = 5.7, C₃₅ = 9.2, C₄₆ = −0.6.", "A polycrystal, by Hill's mean: bulk modulus 118 GPa, shear modulus 71.1 GPa, Young's modulus 178 GPa, Poisson's ratio 0.25."]}, "run_times": {"this_calculation": ["Our DFT code, PBE+U relaxation in a fixed cell for the elastic constants, 9 runs (20 atoms, 90 k-points, spin-polarised): from 13 s to 41 s (both of those: 5 steps) on 16 vCPUs, summing to 3.5 min."]}}